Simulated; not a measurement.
{"formula": "C6H8Cl2N2O2Zn", "space_group": "Pc", "property": "orbital make-up of the electronic states", "method": {"name": "r²SCAN+rVV10, with Löwdin's projections of the states", "program": "our DFT code", "known_error": "In our tests on 61 crystals, our DFT code and VASP agreed within 0.05 eV on a centre and 1 point on a share nine times in ten, but another choice of orbitals often changes a share by 10 to 60% of itself, and typically moves a centre by 0.1 eV, or by 0.3 for an early metal's d and 0.7 for a metal's p."}, "notes": ["Our DFT code projects the states on free atoms' orbitals, made orthogonal by Löwdin's method, and our own script averages over energy, so counts and shares are approximate.", "A shell's centre is the mean energy of the middle 80% of its filled states, over all its element's atoms, and its marks are the means around their 10% and 90% points. Its count includes its share of the bonds, so a formally empty shell has one too.", "In our tests against measurement (in arXiv:1505.05245 and arXiv:2007.11150), r²SCAN put the d states of Zn and Cd 1.6 to 3.2 eV too high.", "Energies are from the valence-band top, and states are counted down to −12 eV, or −17 for Zn 3d. A shell may have gaps between its marks, so its centre is a mean and needn't be a level. Weight in a distant band can pull a mark far out, and the centre too.", "The shares of the highest filled and the lowest empty state are means over any states that are degenerate with them. Those within 0.3 eV can differ, since a flatter band nearby can outweigh that state.", "The rest of the states lies in shells that aren't named, such as most elements' outer s, or in no orbital, as between the atoms. Most metals' empty p shells aren't projected on, so their neighbours' counts and shares take in part of that weight.", "The remaining notes are on the crystal's structure and ground state.", "The gap in r²SCAN+rVV10 is typically 20 to 30% too narrow, by our tests."], "caution": "Some of these results are doubtful; see the notes after them.", "values": {"filled_shells": {"N 2p": {"electrons_per_atom": 3.0, "centre_eV": -5.63, "lower_mark_eV": -10.1, "upper_mark_eV": -1.4}, "H 1s": {"electrons_per_atom": 0.6, "centre_eV": -5.46, "lower_mark_eV": -9.0, "upper_mark_eV": -3.2}, "Zn 3d": {"electrons_per_atom": 10.0, "centre_eV": -4.43, "lower_mark_eV": -5.2, "upper_mark_eV": -2.8}, "C 2p": {"electrons_per_atom": 2.6, "centre_eV": -5.08, "lower_mark_eV": -9.0, "upper_mark_eV": -0.8}, "O 2p": {"electrons_per_atom": 4.8, "centre_eV": -3.45, "lower_mark_eV": -7.7, "upper_mark_eV": -0.8}, "Cl 3p": {"electrons_per_atom": 5.7, "centre_eV": -0.92, "lower_mark_eV": -3.0, "upper_mark_eV": -0.4}}, "shares_within_0.3_eV_of_the_valence_band_top_percent": {"C 2p": 56, "Cl 3p": 33, "O 2p": 4, "N 2p": 3, "Zn 3d": 2, "the rest": 1}, "shares_within_0.3_eV_of_the_conduction_band_bottom_percent": {"C 2p": 52, "N 2p": 30, "H 1s": 4, "O 2p": 4, "the rest": 9}, "shares_of_the_highest_filled_state_percent": {"C 2p": 53, "Cl 3p": 38, "O 2p": 3, "N 2p": 2, "Zn 3d": 2, "the rest": 1}, "shares_of_the_lowest_empty_state_percent": {"C 2p": 52, "N 2p": 31, "H 1s": 5, "O 2p": 1, "the rest": 10}}, "structure": {"cell": {"a": 4.815, "b": 10.34, "c": 9.874, "beta": 102.95}, "sites": [["N", "2a", 0, 0.2068, 0], ["N", "2a", 0.1924, 0.2624, 0.8311], ["H", "2a", 0.1302, 0.0075, 1.0164], ["H", "2a", 0.1844, 0.2917, 0.6216], ["H", "2a", 0.1778, 0.4347, 0.7218], ["H", "2a", 0.375, 0.0794, 0.7973], ["H", "2a", 0.4985, 0.3455, 0.7381], ["H", "2a", 0.7279, 0.3019, 0.1034], ["H", "2a", 0.7382, 0.1319, 0.1221], ["H", "2a", 0.9632, 0.4026, 0.925], ["Zn", "2a", 0.6305, 0.2623, 0.4254], ["C", "2a", 0.0408, 0.3053, 0.9188], ["C", "2a", 0.0863, 0.231, 0.255], ["C", "2a", 0.1339, 0.0986, 0.9641], ["C", "2a", 0.2541, 0.1336, 0.8575], ["C", "2a", 0.2682, 0.3386, 0.7208], ["C", "2a", 0.8682, 0.2177, 0.118], ["O", "2a", 0.3463, 0.2253, 0.2516], ["O", "2a", 0.9984, 0.2466, 0.3641], ["Cl", "2a", 0.5908, 0.4657, 0.4918], ["Cl", "2a", 0.6743, 0.1135, 0.591]], "relaxed_in": "r²SCAN+rVV10", "starting_structure": "a measured one from the Crystallography Open Database"}, "ground_state": {"method": "r²SCAN+rVV10", "program": "our DFT code", "energy_above_hull_meV_per_atom": 198, "magnetic_order": "none"}, "notes_on_the_results": {"notes": ["What a shell has below the lowest energy that is counted, as in the 2s bands of N, O and F, is left out, so its count can be short. That limit may run through a band here, so the marks and centres of N 2p may depend on it.", "The remaining notes are on the crystal's structure and ground state.", "Its volume ends 5% smaller than in the measured structure from which it began. The calculation leaves out thermal and zero-point expansion."]}, "run_times": {"this_property": ["Our DFT code, r²SCAN+rVV10 single point with density of states (42 atoms, 54 k-points, 432-point k-mesh for the density of states): 2.0 min on 16 vCPUs (AMD EPYC)."]}}